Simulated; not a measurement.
{"material": "amorphous SiO₂/largely crystalline HfO₂ with an oxide layer of 75% Nb and 25% Zr", "family": "dipole layers between amorphous silica and largely crystalline hafnia", "design": {"dopant": "Nb", "codopant": "Zr", "share": 25}, "added_cations_1e14_per_cm2": {"Nb": 5.44, "Zr": 1.81}, "method": "Learned potentials made this structure. NEP89 quenched the two films, and PET-MAD relaxed them, and then, with every mass set to 25 u, melted the middle of the stack at 5000 K, held it at 3200 K for 4.5 ps, cooled it to 1400 K in 9 ps and then to 100 K, and relaxed it. r²SCAN at 500 eV (PAW, Γ point, dipole correction) then relaxed it for up to 12 steps, towards 0.12 eV/Å. Atoms tagged 0 stayed where the potentials put them, and those tagged 2 moved as one body. The undoped stacks' and crystalline oxides' values were calculated beforehand in the DFT code, with the same PAW files. A threshold shift is the vacuum step of a blank, which is the same stack with a layer of HfO₂, less this stack's.", "check_against_measurements": "This method missed its check: for six elements, differences between mean shifts were 0.32 V off, where 0.25 was allowed and predicting no change gives 0.44. That supports a large change's direction, and not its size. The other quantities are unchecked. No measured shift was compared for Nb. No measured shift was compared for Zr.", "limits": "There is no silicon channel, gate metal or fixed charge, and the layer was put at the interface by hand. The potentials have no explicit long-range electrostatics. PET-MAD's energies favour large dipoles more than r²SCAN's do, so it probably exaggerates differences between layers. The slab's free faces can set its gap. The melt's height is fixed by an assumed volume for each oxide, which the added thickness mostly repeats.", "note": "This is one small glass. Its step scatters from glass to glass by 0.6 to 1.2 V, depending on the layer, so only the mean of many is a prediction. A state's shares are as the DFT code divides it among the atoms, and another division would give other shares.", "zero_of_the_shifts": "The blank only adds HfO₂ to HfO₂, which should shift nothing, yet its vacuum step lies 0.26 ± 0.05 V from that of the stack with no layer, for an unknown cause. So the zero of these shifts is unsure by about that much, and those from the blank were mostly more negative than the measured ones. This layer's mean shift is negative from the blank and positive from the stack with no layer, so the calculation doesn't show which way it moves a threshold.", "threshold_shift_of_all_cells_V": {"mean": -0.156, "standard_error": 0.06, "cells": 126, "mean_from_the_stack_with_no_layer": 0.112}, "r2SCAN": {"vacuum_step_hafnia_less_silica_eV": -0.796, "slab_gap_eV": 3.026, "highest_filled_state_shares": {"O": 0.95, "Si": 0.0, "Hf": 0.05, "Nb": 0.0, "Zr": 0.0}, "lowest_empty_state_shares": {"O": 0.32, "Si": 0.02, "Hf": 0.01, "Nb": 0.64, "Zr": 0.01}, "threshold_shift_V": -0.307, "largest_force_left_eV_per_angstrom": 0.607, "dopants": {"Nb": {"effective_coordination_number": 4.75, "oxygen_bond_angstrom": 1.925, "share_of_its_oxygens_on_Si": 0.3, "share_of_its_oxygens_on_Hf": 0.59}, "Zr": {"effective_coordination_number": 5.92, "oxygen_bond_angstrom": 2.119, "share_of_its_oxygens_on_Si": 0.23, "share_of_its_oxygens_on_Hf": 0.77}}, "Si_O_Si_bridges": 41, "oxygens_on_one_Si": 14, "O_O_bonds": 0}, "structure_from_the_learned_potentials": {"cell_angstrom": [10.5, 10.5, 30.0], "elements": "O Si O Si O O Si Si O Si O Si O O O O Si O O O O Si Si O O O Si O O O O O Si O O O O Si O O O O Si O O Si Si Si O O O Si O O Si O O O O O O Si Si O O O O O Si Si Si Si O O O O O Hf O Hf O Hf O O O O Hf O O O Hf O O O Hf Hf O O O O O Hf O O O Hf O O O O O Hf Hf Hf Hf Hf Hf O O Hf O O O O Hf Hf O Hf O O Hf O Hf O O O O Hf Hf Hf O O O O Nb O O O O O O O Nb Nb O Nb O O O O O Zr Zr O Nb Nb O O O O O", "tags": "110001111000001110101000011001101010100010010100000011001001111111111100121211121111221212211211111221221222122112122122212212122222111122121211111111111111111111111111111", "positions_angstrom": [[3.281, 8.868, 11.098], [4.939, 4.16, 11.492], [5.775, 4.204, 5.751], [0.482, 7.724, 6.395], [7.397, 4.171, 7.761], [2.251, 3.499, 10.036], [6.006, 0.86, 10.394], [4.441, 8.231, 12.084], [3.55, 5.337, 15.126], [7.151, 4.893, 6.314], [1.87, 5.605, 8.63], [2.647, 4.184, 8.64], [4.549, 8.046, 6.652], [10.038, 4.964, 7.626], [6.681, 2.2, 9.748], [4.003, 5.324, 10.71], [5.384, 6.108, 10.134], [0.224, 9.252, 5.85], [7.972, 7.683, 9.852], [6.677, 8.81, 7.765], [1.58, 2.587, 12.242], [1.114, 0.074, 6.303], [10.056, 5.0, 5.995], [2.691, 8.866, 8.556], [0.391, 0.531, 7.671], [5.287, 9.496, 12.672], [9.055, 6.114, 13.43], [0.072, 7.45, 7.97], [1.223, 1.496, 5.522], [6.249, 4.773, 10.627], [9.002, 2.643, 12.557], [8.544, 4.627, 5.49], [3.217, 9.908, 9.866], [0.797, 4.043, 5.514], [0.576, 0.116, 12.59], [3.434, 2.932, 5.806], [6.997, 10.113, 10.181], [5.918, 7.465, 7.284], [4.088, 4.281, 7.905], [10.306, 6.548, 5.512], [8.624, 10.499, 12.294], [8.363, 1.619, 7.856], [0.286, 5.98, 8.651], [10.201, 8.852, 10.826], [2.669, 10.062, 6.356], [6.555, 4.426, 14.159], [9.507, 0.617, 8.478], [7.537, 9.067, 9.111], [5.611, 6.534, 8.576], [2.092, 7.518, 6.343], [8.942, 9.605, 8.583], [4.738, 3.371, 6.709], [7.698, 5.274, 13.434], [9.886, 0.893, 10.097], [7.131, 2.637, 8.246], [1.788, 3.089, 7.768], [8.925, 7.148, 12.22], [5.706, 2.26, 7.479], [6.842, 6.506, 6.347], [1.224, 3.86, 14.816], [6.189, 1.309, 11.998], [10.002, 10.362, 11.386], [2.091, 4.85, 15.676], [2.664, 3.992, 16.97], [3.865, 7.429, 13.35], [5.453, 7.419, 11.084], [4.172, 2.691, 11.331], [2.361, 0.768, 10.352], [2.602, 2.274, 10.986], [9.338, 7.471, 10.721], [1.808, 2.898, 6.13], [3.081, 8.616, 6.99], [10.304, 1.795, 14.656], [1.947, 8.986, 24.506], [0.574, 2.683, 18.359], [5.447, 8.984, 24.501], [8.751, 7.701, 20.217], [0.02, 6.551, 20.418], [5.707, 7.64, 19.843], [3.698, 2.587, 24.068], [1.791, 2.783, 20.672], [3.412, 1.386, 20.428], [8.438, 0.781, 17.186], [7.578, 5.166, 18.714], [3.7, 4.056, 22.677], [7.2, 4.055, 22.686], [3.963, 6.585, 20.33], [1.956, 6.543, 24.45], [1.857, 0.16, 20.769], [0.197, 4.059, 22.689], [7.197, 2.582, 24.072], [3.698, 5.393, 18.79], [5.078, 0.154, 20.645], [8.947, 6.542, 24.457], [5.236, 9.566, 19.002], [0.12, 1.491, 20.304], [9.593, 8.114, 17.603], [0.724, 8.316, 19.829], [8.986, 5.284, 20.894], [1.951, 3.735, 24.497], [7.201, 1.33, 22.486], [3.777, 1.763, 17.096], [3.706, 6.584, 22.491], [0.19, 1.333, 22.491], [5.348, 4.224, 13.054], [5.45, 5.173, 22.974], [0.195, 9.305, 22.692], [7.2, 6.583, 22.495], [0.191, 5.226, 18.812], [3.696, 9.304, 22.685], [8.945, 3.734, 24.505], [2.055, 4.084, 19.112], [3.293, 7.516, 15.29], [3.699, 7.835, 24.078], [10.276, 1.459, 16.808], [0.197, 7.838, 24.085], [8.947, 5.174, 22.981], [9.271, 0.043, 20.762], [5.449, 1.29, 24.438], [7.198, 7.835, 24.082], [3.696, 1.329, 22.486], [8.859, 3.223, 16.99], [7.2, 9.302, 22.687], [5.449, 6.54, 24.451], [9.003, 9.378, 19.074], [0.196, 2.586, 24.076], [3.619, 2.712, 18.952], [5.448, 10.418, 22.968], [0.2, 6.585, 22.5], [8.945, 8.986, 24.51], [1.946, 10.422, 22.974], [5.445, 3.732, 24.498], [7.204, 6.346, 20.343], [6.173, 5.161, 15.511], [3.392, 8.404, 19.526], [1.98, 1.121, 16.101], [1.946, 1.294, 24.442], [8.946, 10.422, 22.975], [4.716, 5.11, 16.854], [1.95, 5.175, 22.975], [1.963, 5.617, 20.724], [8.944, 1.291, 24.448], [1.674, 8.774, 14.543], [5.481, 5.341, 20.905], [4.79, 0.064, 14.214], [3.054, 0.493, 13.626], [1.467, 6.337, 15.907], [7.155, 2.913, 14.508], [10.167, 6.191, 10.125], [3.264, 0.263, 18.573], [4.764, 1.681, 15.277], [10.402, 10.068, 15.722], [9.09, 4.042, 18.651], [1.298, 0.112, 14.393], [9.385, 6.948, 14.754], [7.682, 1.376, 13.134], [10.228, 5.017, 13.065], [4.327, 9.339, 15.419], [4.657, 0.229, 9.718], [0.272, 0.162, 18.55], [9.003, 2.728, 19.927], [0.055, 8.006, 15.963], [6.816, 1.773, 16.418], [6.922, 0.427, 14.627], [0.176, 3.205, 13.327], [1.878, 9.326, 18.756], [5.487, 3.175, 17.174], [5.465, 0.586, 17.496], [1.935, 8.556, 17.122], [7.136, 9.52, 18.804], [4.503, 7.09, 16.806]]}, "structure_after_r2SCAN": {"cell_angstrom": [10.5, 10.5, 30.0], "elements": "O Si O Si O O Si Si O Si O Si O O O O Si O O O O Si Si O O O Si O O O O O Si O O O O Si O O O O Si O O Si Si Si O O O Si O O Si O O O O O O Si Si O O O O O Si Si Si Si O O O O O Hf O Hf O Hf O O O O Hf O O O Hf O O O Hf Hf O O O O O Hf O O O Hf O O O O O Hf Hf Hf Hf Hf Hf O O Hf O O O O Hf Hf O Hf O O Hf O Hf O O O O Hf Hf Hf O O O O Nb O O O O O O O Nb Nb O Nb O O O O O Zr Zr O Nb Nb O O O O O", "tags": "110001111000001110101000011001101010100010010100000011001001111111111100121211121111221212211211111221221222122112122122212212122222111122121211111111111111111111111111111", "positions_angstrom": [[3.328, 8.785, 11.072], [4.892, 4.07, 11.385], [5.775, 4.204, 5.751], [0.482, 7.724, 6.395], [7.397, 4.171, 7.761], [2.218, 3.467, 10.016], [6.002, 0.835, 10.399], [4.474, 8.106, 12.047], [3.596, 5.16, 15.125], [7.151, 4.893, 6.314], [1.87, 5.605, 8.63], [2.647, 4.184, 8.64], [4.549, 8.046, 6.652], [10.038, 4.964, 7.626], [6.68, 2.165, 9.737], [3.971, 5.241, 10.597], [5.38, 6.016, 10.088], [0.224, 9.252, 5.85], [7.969, 7.668, 9.831], [6.677, 8.81, 7.765], [1.535, 2.44, 12.144], [1.114, 0.074, 6.303], [10.056, 5.0, 5.995], [2.691, 8.866, 8.556], [0.391, 0.531, 7.671], [5.391, 9.334, 12.602], [8.976, 5.96, 13.301], [0.072, 7.45, 7.97], [1.223, 1.496, 5.522], [6.223, 4.665, 10.544], [8.884, 2.604, 12.255], [8.544, 4.627, 5.49], [3.237, 9.852, 9.861], [0.797, 4.043, 5.514], [0.567, 0.09, 12.473], [3.434, 2.932, 5.806], [7.001, 10.098, 10.176], [5.918, 7.465, 7.284], [4.088, 4.281, 7.905], [10.306, 6.548, 5.512], [8.623, 10.384, 12.23], [8.363, 1.619, 7.856], [0.286, 5.98, 8.651], [10.223, 8.793, 10.757], [2.669, 10.062, 6.356], [6.487, 4.339, 13.998], [9.507, 0.617, 8.478], [7.537, 9.067, 9.111], [5.611, 6.534, 8.576], [2.092, 7.518, 6.343], [8.942, 9.605, 8.583], [4.738, 3.371, 6.709], [7.605, 5.153, 13.188], [9.896, 0.882, 10.077], [7.131, 2.637, 8.246], [1.788, 3.089, 7.768], [8.938, 7.132, 12.21], [5.706, 2.26, 7.479], [6.842, 6.506, 6.347], [1.278, 3.669, 14.505], [6.201, 1.23, 12.004], [9.977, 10.294, 11.305], [2.092, 4.608, 15.498], [2.491, 3.611, 16.732], [3.907, 7.298, 13.307], [5.48, 7.282, 11.069], [4.166, 2.589, 11.204], [2.346, 0.692, 10.28], [2.574, 2.197, 10.906], [9.325, 7.435, 10.696], [1.808, 2.898, 6.13], [3.081, 8.616, 6.99], [9.823, 1.82, 14.471], [1.647, 8.614, 24.073], [0.275, 2.458, 17.997], [5.147, 8.612, 24.069], [8.546, 7.444, 19.727], [-0.27, 6.298, 19.997], [5.429, 7.49, 19.754], [3.398, 2.214, 23.635], [1.528, 2.404, 20.278], [3.201, 1.005, 20.021], [8.328, 0.376, 17.088], [7.183, 4.92, 18.311], [3.4, 3.684, 22.244], [6.9, 3.683, 22.253], [3.668, 6.376, 19.978], [1.656, 6.171, 24.018], [1.608, -0.2, 20.358], [-0.103, 3.687, 22.256], [6.897, 2.21, 23.64], [3.406, 5.191, 18.43], [4.867, -0.204, 20.21], [8.647, 6.17, 24.024], [4.991, 9.199, 18.523], [-0.137, 1.178, 19.92], [9.955, 8.053, 17.501], [0.881, 7.874, 19.719], [8.662, 4.972, 20.431], [1.651, 3.363, 24.065], [6.901, 0.958, 22.054], [3.618, 1.596, 16.839], [3.406, 6.212, 22.059], [-0.11, 0.961, 22.058], [5.225, 4.169, 12.957], [5.15, 4.801, 22.541], [-0.105, 8.932, 22.259], [6.9, 6.21, 22.062], [-0.123, 4.95, 18.422], [3.396, 8.932, 22.252], [8.645, 3.361, 24.073], [1.822, 3.78, 18.796], [3.32, 7.337, 15.266], [3.399, 7.463, 23.646], [10.072, 1.222, 16.499], [-0.103, 7.466, 23.653], [8.647, 4.802, 22.549], [8.93, -0.274, 20.261], [5.149, 0.918, 24.005], [6.898, 7.462, 23.649], [3.396, 0.957, 22.053], [8.443, 2.857, 16.814], [6.9, 8.93, 22.255], [5.149, 6.168, 24.019], [8.593, 9.22, 18.518], [-0.104, 2.214, 23.643], [3.465, 2.468, 18.707], [5.148, 10.046, 22.536], [-0.1, 6.213, 22.067], [8.645, 8.613, 24.077], [1.646, 10.049, 22.542], [5.145, 3.36, 24.066], [6.914, 6.157, 19.952], [6.206, 5.098, 15.361], [3.241, 8.157, 19.031], [1.787, 0.962, 15.768], [1.646, 0.922, 24.01], [8.646, 10.05, 22.543], [4.832, 4.973, 16.779], [1.65, 4.803, 22.543], [1.677, 5.215, 20.352], [8.644, 0.919, 24.016], [1.665, 8.498, 14.248], [5.19, 5.075, 20.46], [4.862, -0.118, 14.121], [3.128, 0.232, 13.414], [1.429, 6.085, 15.685], [7.047, 2.825, 14.332], [10.141, 6.148, 10.112], [3.016, -0.013, 18.155], [4.685, 1.546, 15.085], [10.306, 9.858, 15.321], [8.765, 3.822, 18.432], [1.386, -0.174, 14.171], [9.266, 6.657, 14.716], [7.76, 1.315, 13.088], [10.15, 4.886, 12.901], [4.322, 9.206, 15.357], [4.669, 0.174, 9.718], [0.147, -0.064, 18.209], [8.763, 2.468, 19.654], [0.08, 7.797, 15.668], [6.697, 1.62, 16.282], [6.911, 0.314, 14.561], [0.059, 3.064, 13.144], [1.574, 9.018, 18.416], [5.343, 3.01, 16.964], [5.37, 0.478, 17.354], [1.985, 8.325, 16.724], [6.825, 8.753, 18.0], [4.585, 6.998, 16.752]]}, "run_times": ["melt and quench of 2 cells with the learned potential PET-MAD, 64 runs (171 atoms): 4,089 to 6,558 s each on 4 vCPUs (AMD EPYC).", "r²SCAN relaxation, 128 runs (171 atoms): 105 to 1,025 s each on 16 vCPUs (AMD EPYC, Intel Xeon).", "HSE06 single point, 4 runs (171 atoms): 503 to 756 s each on 16 vCPUs (AMD EPYC)."]}